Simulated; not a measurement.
{"formula": "Zr2C", "space_group": "Pnma", "property": "plasma frequency and Fermi velocity", "method": {"name": "r²SCAN", "program": "The DFT code and BoltzTraP2 26.3.1", "known_error": "In our tests on 28 metals, its plasma frequencies missed the measured ones by 13% in the median and were mostly too high, most of all in the magnets Fe and FeSn, at 1.7 and 2.6 times the measured."}, "notes": ["BoltzTraP2 interpolated the bands from 183 irreducible k-points. The sums over the Fermi surface are at 300 K, without spin–orbit coupling. The plasma frequency is Drude's, unscreened. All electrons are taken to have one mean free path λ, which isn't calculated. Correlations that make electrons heavier are left out."], "structure": {"cell": {"a": 11.012, "b": 3.394, "c": 5.564}, "sites": [["Zr", "4c", 0.0172, 0.25, 0.2377], ["Zr", "4c", 0.2317, 0.25, 0.8644], ["C", "4c", 0.3726, 0.25, 0.5582]], "relaxed_in": "r²SCAN", "starting_structure": "a calculated one from the Alexandria database"}, "values": {"plasma_frequency_eV": 2.98, "rms_fermi_velocity_1e5_m_per_s": 2.9, "resistivity_times_mean_free_path_1e-16_ohm_m2": 17.9, "lowest_plasma_frequency_eV": 2.61, "highest_plasma_frequency_eV": 3.52, "resistivity_times_mean_free_path_along_best_axis_1e-16_ohm_m2": 14.1, "resistivity_times_mean_free_path_along_worst_axis_1e-16_ohm_m2": 25.0}, "ground_state": {"method": "r²SCAN", "program": "dft", "energy_above_hull_meV_per_atom": 54, "magnetic_order": "none"}, "notes_on_the_results": {"notes": ["The plasma frequency is 3.52 eV along b, 2.73 along a and 2.61 along c, with a root mean square of 2.98. On their own k-mesh, these sums have 0.70 states per eV and atom at the Fermi level.", "The resistivity times λ is 14.1 × 10⁻¹⁶ Ω m² along b, 17.5 along c and 25.0 along a, with a harmonic mean of 17.9.", "The remaining notes are on the crystal's structure and ground state.", "The crystal lies 54 meV per atom above another structure of this formula, one built by analogy with a form of Ti₂C, in space group Fd-3m."]}, "run_times": {"this_property": ["r²SCAN single point with band energies, 3 runs (12 atoms, 216 k-points): from 10 s (bands at 78 k-points) to 15 s (bands at 183 k-points) on 16 vCPUs (AMD EPYC), summing to 39 s.", "BoltzTraP2, band interpolation and Boltzmann transport, 2 runs (12 atoms, 8 bands): 3 s (78 irreducible k-points) and 3 s (183 irreducible k-points) on 4 vCPUs (Intel Xeon).", "Together these used 11 vCPU-minutes."]}}